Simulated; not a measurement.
{"formula": "O", "space_group": "P4_2/mnm", "property": "Bader charges", "method": {"name": "r²SCAN+rVV10, with Bader's analysis of the density", "program": "our DFT code", "known_error": "In our tests on over 100 crystals, our DFT code's and VASP's mean charges of an element differed by 0.01 e in the median, and by about 0.3 e at most, in perchlorates, where our DFT code's match a calculation with all the electrons."}, "notes": ["A Bader charge is not an oxidation state: in a salt it's usually smaller, and in an alloy it also counts how the atoms share the space.", "Our own script averages the atoms' charges, and gives any maximum of the density on a bond between two like atoms of a non-metal or metalloid to those atoms.", "The remaining notes are on the crystal's structure and ground state.", "Where the moments lie on non-metals, the gap in r²SCAN+rVV10 can be far narrower than a hybrid functional's.", "r²SCAN+rVV10 can choose the wrong magnetic order, or give one to a crystal that really has none."], "caution": "The crystal's structure or ground state is in some doubt; see the notes after the results.", "structure": {"cell": {"a": 4.602, "c": 2.813}, "sites": [["O", "4f", 0.0925, 0.0925, 0]], "relaxed_in": "r²SCAN+rVV10", "starting_structure": "a calculated one from the Materials Project"}, "values": {"mean_charges_e": {"O": 0.0}, "mean_basin_volumes_Å3": {"O": 14.9}}, "ground_state": {"method": "r²SCAN+rVV10", "program": "our DFT code", "energy_above_hull_meV_per_atom": 0, "magnetic_order": "antiferromagnetic"}, "notes_on_the_results": {"notes": ["The remaining notes are on the crystal's structure and ground state.", "The crystal's relaxation began in space group P4_12_12 with 8 atoms in the primitive cell, and ended within 0.03 Å of the higher symmetry of space group P4_2/mnm.", "In its magnetic order, a distortion shifts atoms by up to 0.08 Å, which is averaged out in the structure that is given."]}, "run_times": {"this_property": ["Our DFT code, r²SCAN+rVV10 single point with Bader charges (8 atoms, 320 k-points, spin-polarised): 30 s on 4 vCPUs (Intel Xeon)."]}}